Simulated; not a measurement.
{"formula": "SrCaHfSnO6", "space_group": "F-43m", "property": "Mössbauer parameters", "of": {"nucleus": "119Sn"}, "method": {"name": "r²SCAN", "program": "dft", "known_error": "In our tests its isomer shifts missed 27 measured ones by 0.12 mm/s on average, and its splittings were typically a quarter off, and too large for tin(II)."}, "notes": ["The parameters are for atoms at rest. Velocities are for the γ ray of 23.87 keV.", "The isomer shift is against CaSnO₃ or SnO₂, from the density at the nucleus by a straight line that is fitted to the measured shifts of 27 sites. How well it ranks similar crystals hasn't been tested.", "The values leave out spin–orbit coupling.", "The remaining notes are on the crystal's structure and ground state.", "The gap in r²SCAN is typically 20 to 30% too narrow, by our tests."], "values": {"sites": {"Sn": {"isomer_shift_mm_per_s": -0.05, "quadrupole_splitting_mm_per_s": 0}}}, "structure": {"cell": {"a": 8.136}, "sites": [["Sr", "4a", 0, 0, 0], ["Ca", "4b", 0.5, 0.5, 0.5], ["Hf", "4c", 0.25, 0.25, 0.25], ["Sn", "4d", 0.75, 0.75, 0.75], ["O", "24g", 0.5012, 0.25, 0.25]], "relaxed_in": "r²SCAN", "starting_structure": "a calculated one from the Alexandria database"}, "ground_state": {"method": "r²SCAN", "program": "dft", "energy_above_hull_meV_per_atom": 96, "magnetic_order": "none"}, "notes_on_the_results": {"notes": ["By Löwdin's projections, Sn's valence shell holds 0.74 s and 1.55 p electrons. These counts move charge from anions to cations, so they compare only between sites with like neighbours, and to about 0.03 electron. In a few test crystals an s electron was worth about +3.6 mm/s of shift, and a p electron −0.4."]}, "run_times": {"this_property": ["r²SCAN single point with electric field gradients (10 atoms, 7×7×7 k-mesh): 9 s on 4 vCPUs (AMD EPYC).", "r²SCAN single point (10 atoms, 7×7×7 k-mesh): 11 s on 4 vCPUs (AMD EPYC).", "Together these used 80 vCPU-seconds."]}}